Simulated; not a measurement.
{"layers_of": "B", "formula": "B", "series": "Only the coverage changes.", "face": "Ru(10-11)", "about": "Part of a network of reactions for the thermal atomic layer deposition of Ru on itself. The slab was cut from the crystal at rev-vdW-DF2's lattice (a = 2.711, c = 4.276 Å), and is 6.5 Å thick, with its lowest 50% of atoms held. In rev-vdW-DF2 its surface energy is 10% above that of the lowest face that was tried, (0001). In rev-vdW-DF2's tests of this slab with Cl, CO and an adatom, a finer k-mesh than the energies' moved an energy of adsorption by up to 0.02 eV (1.0%), a wider cell (where the site was the same) by 0.008 eV (0.4%), and more held layers by 0.09 eV (4.8%), where the percentages are of those energies' mean size.", "method": "Plane-wave PAW DFT in our DFT code. rev-vdW-DF2 made the structures and vibrations, from starts that learned potentials proposed, and r²SCAN+rVV10, optB88-vdW and RPBE are single points on those structures. optB88-vdW is close kin to rev-vdW-DF2, so their agreement shows little. RPBE has no dispersion, so it binds large fragments too weakly, to the slab and to each other. A star marks what is adsorbed. Energies are electronic, with no zero-point energy unless they say so. PET-MAD ran with D3 dispersion. The slab is Ru56, with its lowest 28 atoms held, in a cell of 0.93 nm² by 22.5 Å, with a dipole correction. Its k-mesh is 2×2 shifted for structures and 3×3 for energies, which are extrapolated from a Gaussian smearing of 0.2 eV. Each energy had a search for lower electronic states. rev-vdW-DF2's also tested for a magnet, and the other methods have spin only where it found one. Each layer is the lowest that was found with every copy whole and touching the slab, and with no atom of the slab over about 1.8 Å from its site. It has to repeat with the cell, so an order that doesn't fit is missed. Copies may not come within bonding distance, of about 1.25 single bonds, except by metal, Si or B atoms, or as bare P. Nothing here tests a layer against breaking up, or against a compound of the film.", "known_errors": ["Against 9 binding energies of H, O and small molecules on Ru, Rh and Ir, derived from measurements, the mean absolute error was 0.33 eV (29% of the mean size) in rev-vdW-DF2, 0.49 (43%) in r²SCAN+rVV10, 0.33 (29%) in optB88-vdW and 0.29 (25%) in RPBE. In rev-vdW-DF2, all of them were too strong. RPBE's error is mostly that of NH₃ and two alkanes, which it binds too weakly or not at all. In rev-vdW-DF2, 7 differences between them of over 0.2 eV (0.61 on average) were 25% off, and 100% had the right sign. So rev-vdW-DF2 missed our pass mark (0.2 eV and 25%, with differences under 50% off and 85% right in sign). Trends between faces are barely tested. No measured case had a halogen, a precursor or a large ligand, or was on Mo or a compound.", "Against the 7 densest layers seen in vacuum on Ru and Rh, the mean absolute error was 0.10 of a layer (17% of the mean size) in rev-vdW-DF2, 0.14 (23%) in r²SCAN+rVV10, 0.10 (17%) in optB88-vdW and 0.08 (14%) in RPBE. Ours end where one more molecule binds by under 30 kT, partly at assumed temperatures, and Cl's and Br's were 56% and 31% too dense in rev-vdW-DF2, though slow sticking may limit the measured ones. Against 2 measured falls of binding with coverage on Ru, the mean absolute error was 0.18 eV (41% of the mean size) in rev-vdW-DF2, 0.15 (34%) in r²SCAN+rVV10, 0.18 (40%) in optB88-vdW and 0.07 (16%) in RPBE. So rev-vdW-DF2 met our pass mark (20% in the layers, and 0.2 eV and 50% in the falls). No measured case was of a large ligand, or on Mo or a compound.", "For 42 random fragments and faces, a search twice as long from another seed differed by 0.010 eV a copy on average over 216 counts (4% of their mean change with coverage), and 0.24 at worst, where no atom of the slab had moved by over 0.8 Å. Where one had, it was 0.037 eV a copy on average over 69 counts (11% of their mean change with coverage), and 0.23 at worst.", "In 54 random cases with no spin in the narrower cells, VASP's r²SCAN+rVV10 gave the changes in a copy's mean energy with coverage within 0.011 eV of this program's on average (2.4% of their mean size), and 0.05 eV at worst."], "search": "At each count the learned potential PET-MAD began 64 to 80 relaxations, of ordered and random arrangements and of changes to the lowest. Another learned potential also ranked the lowest, with short anneals. DFT relaxed up to 4 of each count, and a lower one may exist.", "reaction": "BH3(g) → B* + 1.5 H2(g)", "how_to_read": "A further copy's energy is the mean for those added since the row before. Structures have z from the clean slab's highest atom. Only the last listed copy vibrates, with everything else still, and it needn't be a typical one.", "clean_face_in_rev-vdW-DF2": {"sides_Å": [[9.76, 0.0], [-4.88, 9.49]], "repeats_of_its_smallest_cell": 7, "work_function_eV": 5.2, "highest_atoms_Å": "Ru 1.23 8.14 -2.28; Ru 1.23 5.43 -2.28; Ru 6.10 6.79 -2.28; Ru 1.23 2.72 -2.28; Ru 6.10 4.07 -2.28; Ru 1.23 0.01 -2.28; Ru 6.10 1.36 -2.28; Ru 3.48 6.78 -1.94; Ru 3.48 4.07 -1.94; Ru -1.40 5.43 -1.94; Ru 3.48 1.36 -1.94; Ru -1.40 2.72 -1.94; Ru -1.40 8.14 -1.94; Ru 8.35 0.00 -1.94; Ru 0.13 6.78 -0.28; Ru 0.13 4.07 -0.28; Ru 5.01 5.43 -0.28; Ru 0.13 1.36 -0.29; Ru 5.01 2.72 -0.28; Ru 5.01 8.14 -0.29; Ru 5.01 0.01 -0.28; Ru 2.35 8.14 0.00; Ru 2.35 5.43 0.00; Ru -2.53 6.78 0.00; Ru 2.35 2.72 0.00; Ru 7.22 4.07 0.00; Ru 2.35 0.01 0.00; Ru 7.22 1.36 0.00"}, "layers": [{"copies": 1, "per_nm²": 1.1, "each_further_copy_eV": {"rev-vdW-DF2": -2.23, "r²SCAN+rVV10": -2.43, "optB88-vdW": -2.01, "RPBE": -1.93, "range": "0.50 eV, 23% of their mean size (0.42 eV without RPBE)", "signs": "agree"}, "in_rev-vdW-DF2": {"copies_by_their_bonds": {"B to 5 Ru": 1}, "bonds_to_the_slab_Å": {"B–Ru": "2.08 to 2.53"}, "mean_bader_charge_e": -0.14, "work_function_eV": 5.29, "largest_move_of_a_slab_atom_Å": 0.09, "the_last_copy's_wavenumbers_cm-1": "381 557 565", "structure_Å": "B 3.72 9.49 0.58"}}, {"copies": 4, "per_nm²": 4.3, "each_further_copy_eV": {"rev-vdW-DF2": -1.98, "r²SCAN+rVV10": -2.15, "optB88-vdW": -1.76, "RPBE": -1.67, "range": "0.48 eV, 25% of their mean size (0.39 eV without RPBE)", "signs": "agree"}, "mean_of_all_copies_eV": {"rev-vdW-DF2": -2.04, "r²SCAN+rVV10": -2.22, "optB88-vdW": -1.82, "RPBE": -1.73}, "in_rev-vdW-DF2": {"copies_by_their_bonds": {"B to 5 Ru": 4}, "bonds_to_the_slab_Å": {"B–Ru": "2.05 to 2.64"}, "to_the_nearest_other_copy_Å": "2.88 to 5.04", "mean_bader_charge_e": -0.1, "work_function_eV": 5.49, "largest_move_of_a_slab_atom_Å": 0.1, "the_last_copy's_wavenumbers_cm-1": "407 530 552", "structure_Å": "B -1.14 2.63 0.66; B -1.14 5.51 0.66; B 3.74 6.77 0.67; B 3.74 1.36 0.67"}}, {"copies": 7, "per_nm²": 7.6, "each_further_copy_eV": {"rev-vdW-DF2": -1.56, "r²SCAN+rVV10": -1.65, "optB88-vdW": -1.32, "RPBE": -1.23, "range": "0.42 eV, 29% of their mean size (0.33 eV without RPBE)", "signs": "agree"}, "mean_of_all_copies_eV": {"rev-vdW-DF2": -1.84, "r²SCAN+rVV10": -1.98, "optB88-vdW": -1.6, "RPBE": -1.52}, "in_rev-vdW-DF2": {"copies_by_their_bonds": {"B to 4 Ru": 7}, "bonds_to_the_slab_Å": {"B–Ru": "2.07 to 2.08"}, "to_the_nearest_other_copy_Å": "2.71", "mean_bader_charge_e": 0.0, "work_function_eV": 5.39, "largest_move_of_a_slab_atom_Å": 0.08, "the_last_copy's_wavenumbers_cm-1": "418 530 554", "structure_Å": "B -1.11 8.13 0.74; B 3.76 1.36 0.74; B -1.11 5.42 0.74; B 3.76 6.78 0.74; B 8.64 0.00 0.74; B 3.76 4.07 0.74; B -1.11 2.71 0.74"}}, {"copies": 9, "per_nm²": 9.7, "each_further_copy_eV": {"rev-vdW-DF2": -1.11, "r²SCAN+rVV10": -1.11, "optB88-vdW": -0.97, "RPBE": -0.9, "range": "0.21 eV, 21% of their mean size (0.14 eV without RPBE)", "signs": "agree"}, "mean_of_all_copies_eV": {"rev-vdW-DF2": -1.67, "r²SCAN+rVV10": -1.78, "optB88-vdW": -1.46, "RPBE": -1.38}, "in_rev-vdW-DF2": {"copies_by_their_bonds": {"B to 4 Ru": 7, "B to 3 Ru": 1, "B to 2 Ru": 1}, "bonds_to_the_slab_Å": {"B–Ru": "2.06 to 2.48"}, "to_the_nearest_other_copy_Å": "1.62 to 2.72", "contacts_of_bonding_length_between_copies": {"B–B": 4}, "mean_bader_charge_e": -0.02, "work_function_eV": 5.45, "largest_move_of_a_slab_atom_Å": 0.19, "the_last_copy_is_bonded": "B to 4 Ru", "the_last_copy's_wavenumbers_cm-1": "398 542 578", "structure_Å": "B 5.40 1.19 1.33; B 4.16 0.03 1.69; B -1.06 8.05 1.08; B 3.71 1.52 1.09; B -1.10 5.44 0.77; B 3.79 6.78 0.74; B 8.66 -0.02 0.76; B 3.74 4.07 0.74; B -1.09 2.72 0.72"}}, {"copies": 11, "per_nm²": 11.9, "each_further_copy_eV": {"rev-vdW-DF2": -1.33, "r²SCAN+rVV10": -1.41, "optB88-vdW": -1.1, "RPBE": -1.07, "range": "0.34 eV, 28% of their mean size (0.31 eV without RPBE)", "signs": "agree"}, "mean_of_all_copies_eV": {"rev-vdW-DF2": -1.61, "r²SCAN+rVV10": -1.72, "optB88-vdW": -1.4, "RPBE": -1.32}, "in_rev-vdW-DF2": {"copies_by_their_bonds": {"B to 4 Ru": 7, "B to 3 Ru": 3, "B to 1 Ru": 1}, "bonds_to_the_slab_Å": {"B–Ru": "2.04 to 2.40"}, "to_the_nearest_other_copy_Å": "1.66 to 2.67", "contacts_of_bonding_length_between_copies": {"B–B": 9}, "mean_bader_charge_e": -0.03, "work_function_eV": 5.04, "largest_move_of_a_slab_atom_Å": 0.23, "the_last_copy_is_bonded": "B to 3 Ru", "the_last_copy's_wavenumbers_cm-1": "476 595 793", "structure_Å": "B 5.40 1.42 1.42; B 4.45 0.00 1.79; B -1.16 8.07 1.08; B 3.72 1.42 1.08; B -1.13 5.41 0.75; B 3.82 6.75 0.76; B 3.86 9.49 0.77; B 3.75 4.08 0.75; B -1.05 2.74 0.76; B 0.51 8.07 1.42; B 6.25 0.00 1.57"}}, {"copies": 14, "per_nm²": 15.1, "each_further_copy_eV": {"rev-vdW-DF2": -1.17, "r²SCAN+rVV10": -1.18, "optB88-vdW": -1.0, "RPBE": -0.93, "range": "0.25 eV, 23% of their mean size (0.18 eV without RPBE)", "signs": "agree"}, "mean_of_all_copies_eV": {"rev-vdW-DF2": -1.52, "r²SCAN+rVV10": -1.6, "optB88-vdW": -1.31, "RPBE": -1.24}, "in_rev-vdW-DF2": {"copies_by_their_bonds": {"B to 4 Ru": 7, "B to 3 Ru": 5, "B to 2 Ru": 1, "B to 1 Ru": 1}, "bonds_to_the_slab_Å": {"B–Ru": "2.04 to 2.62"}, "to_the_nearest_other_copy_Å": "1.66 to 2.66", "contacts_of_bonding_length_between_copies": {"B–B": 15}, "mean_bader_charge_e": -0.03, "work_function_eV": 5.02, "largest_move_of_a_slab_atom_Å": 0.21, "the_last_copy_is_bonded": "B to 3 Ru", "the_last_copy's_wavenumbers_cm-1": "355 507 761", "structure_Å": "B 3.82 9.46 0.76; B -1.11 2.65 1.10; B 1.40 9.47 1.55; B 3.85 6.76 0.77; B 0.54 2.77 1.46; B 5.41 1.40 1.44; B 0.53 8.05 1.39; B -0.47 4.10 1.79; B -0.40 9.46 1.79; B -1.15 8.04 1.11; B 3.74 1.40 1.12; B -1.11 5.46 1.08; B 3.82 4.10 0.78; B 1.29 4.26 1.48"}}, {"copies": 16, "per_nm²": 17.3, "each_further_copy_eV": {"rev-vdW-DF2": -1.26, "r²SCAN+rVV10": -1.23, "optB88-vdW": -1.16, "RPBE": -1.04, "range": "0.22 eV, 19% of their mean size (0.10 eV without RPBE)", "signs": "agree"}, "mean_of_all_copies_eV": {"rev-vdW-DF2": -1.49, "r²SCAN+rVV10": -1.56, "optB88-vdW": -1.29, "RPBE": -1.21}, "in_rev-vdW-DF2": {"copies_by_their_bonds": {"B to 3 Ru": 7, "B to 4 Ru": 6, "B to 2 Ru": 2, "B to 1 Ru": 1}, "bonds_to_the_slab_Å": {"B–Ru": "2.03 to 2.46"}, "to_the_nearest_other_copy_Å": "1.62 to 2.59", "contacts_of_bonding_length_between_copies": {"B–B": 19}, "mean_bader_charge_e": -0.05, "work_function_eV": 5.21, "largest_move_of_a_slab_atom_Å": 0.37, "the_last_copy_is_bonded": "B to 3 Ru", "the_last_copy's_wavenumbers_cm-1": "468 518 760", "structure_Å": "B 5.47 1.43 1.43; B -0.31 9.49 1.85; B -1.10 8.06 1.16; B 3.80 1.40 1.11; B -1.10 5.47 1.14; B 3.87 6.67 1.11; B 10.24 -0.11 1.51; B 3.77 4.11 0.72; B -1.23 2.57 1.03; B 0.58 8.07 1.45; B 1.47 9.51 1.56; B -0.76 4.00 1.73; B 0.46 2.81 1.50; B 4.36 8.12 1.74; B 5.55 6.84 1.33; B 1.28 1.34 1.57"}}, {"copies": 21, "per_nm²": 22.7, "each_further_copy_eV": {"rev-vdW-DF2": -1.23, "r²SCAN+rVV10": -1.18, "optB88-vdW": -1.07, "RPBE": -0.99, "range": "0.24 eV, 21% of their mean size (0.16 eV without RPBE)", "signs": "agree"}, "mean_of_all_copies_eV": {"rev-vdW-DF2": -1.42, "r²SCAN+rVV10": -1.47, "optB88-vdW": -1.24, "RPBE": -1.16}, "in_rev-vdW-DF2": {"copies_by_their_bonds": {"B to 2 Ru": 9, "B to 3 Ru": 6, "B to 4 Ru": 6}, "bonds_to_the_slab_Å": {"B–Ru": "2.09 to 2.65"}, "to_the_nearest_other_copy_Å": "1.62 to 1.88", "contacts_of_bonding_length_between_copies": {"B–B": 33}, "mean_bader_charge_e": -0.04, "work_function_eV": 5.24, "largest_move_of_a_slab_atom_Å": 0.4, "the_last_copy_is_bonded": "B to 3 Ru", "the_last_copy's_wavenumbers_cm-1": "376 563 836", "structure_Å": "B -3.43 8.27 1.53; B 3.85 6.77 1.10; B 0.61 0.26 1.77; B 0.68 1.90 1.79; B 6.08 5.21 1.64; B 1.43 6.67 1.50; B 5.68 0.24 1.61; B 0.57 8.12 1.68; B -0.85 2.71 1.06; B 3.90 4.15 1.03; B -0.29 6.68 1.82; B 5.50 3.63 1.78; B 5.55 1.89 1.78; B -1.05 5.37 1.08; B 3.98 1.21 1.08; B 0.64 5.17 1.76; B 4.08 2.72 1.82; B 0.71 3.53 1.78; B 4.59 8.21 1.84; B 8.70 0.06 1.09; B 5.48 6.75 1.76"}}, {"copies": 22, "per_nm²": 23.8, "each_further_copy_eV": {"rev-vdW-DF2": -1.31, "r²SCAN+rVV10": -1.34, "optB88-vdW": -0.99, "RPBE": -1.01, "range": "0.35 eV, 30% of their mean size (0.35 eV without RPBE)", "signs": "agree"}, "mean_of_all_copies_eV": {"rev-vdW-DF2": -1.42, "r²SCAN+rVV10": -1.46, "optB88-vdW": -1.23, "RPBE": -1.15}, "in_rev-vdW-DF2": {"copies_by_their_bonds": {"B to 2 Ru": 9, "B to 4 Ru": 7, "B to 3 Ru": 6}, "bonds_to_the_slab_Å": {"B–Ru": "2.08 to 2.60"}, "to_the_nearest_other_copy_Å": "1.64 to 1.88", "contacts_of_bonding_length_between_copies": {"B–B": 34}, "mean_bader_charge_e": -0.03, "work_function_eV": 5.11, "largest_move_of_a_slab_atom_Å": 0.38, "the_last_copy_is_bonded": "B to 3 Ru", "the_last_copy's_wavenumbers_cm-1": "376 584 839", "structure_Å": "B -3.48 8.24 1.52; B 3.85 6.74 1.10; B 0.61 0.25 1.78; B 0.70 1.90 1.78; B 6.03 5.19 1.63; B 1.40 6.68 1.52; B 6.03 0.23 1.63; B 0.59 8.17 1.78; B -0.84 2.71 1.05; B 3.91 4.16 1.05; B -1.03 8.18 1.10; B 5.53 3.59 1.77; B 5.53 1.84 1.77; B -0.33 6.72 1.80; B -1.05 5.32 1.11; B 3.92 1.27 1.06; B 0.60 5.18 1.78; B 4.09 2.72 1.85; B 0.70 3.53 1.78; B 4.55 8.20 1.81; B 8.71 0.11 1.11; B 5.47 6.74 1.78"}}], "denser_layers": "The search stopped at our limit of 24 copies a nm². The last rows may lie past any real saturation.", "unevenness": "In rev-vdW-DF2 these counts lie above patches of a thinner and a denser layer: 9 (0.23 eV a cell). Either the copies gather into islands, or the cell or the search missed a lower arrangement.", "whether_the_methods_agree_on_further_copies": {"margin_eV": 0.05, "on_each_member's_sign": {"agree": 9, "disagree": 0}, "on_each_pair's_order": {"agree": 26, "disagree": 3, "too_close_to_tell": 7}}, "run_times": ["a search for a fragment's layers with the learned potential PET-MAD (78 atoms): 1,079 s on 16 vCPUs (AMD EPYC).", "anneals by molecular dynamics, and relaxations with a learned potential, and not DFT, 9 runs (57 to 78 atoms): 98 to 229 s each on one shared H100.", "relaxations with a learned potential, and not DFT, 9 runs (57 to 78 atoms): 1 to 2 s each on one shared H100.", "rev-vdW-DF2 relaxation of a slab in our DFT code, 34 runs (56 to 78 atoms): 27 to 159 s each on 16 vCPUs (AMD EPYC, Intel Xeon).", "rev-vdW-DF2 single point on a slab in our DFT code, with a search for lower electronic states, 11 runs (56 to 78 atoms): 19 to 785 s each on 16 vCPUs (AMD EPYC, Intel Xeon).", "r²SCAN+rVV10 single point on a slab in our DFT code, with a search for lower electronic states, 10 runs (56 to 78 atoms): 93 to 409 s each on 16 vCPUs (AMD EPYC, Intel Xeon).", "optB88-vdW single point on a slab in our DFT code, with a search for lower electronic states, 10 runs (56 to 78 atoms): 35 to 82 s each on 16 vCPUs (AMD EPYC, Intel Xeon).", "RPBE single point on a slab in our DFT code, with a search for lower electronic states, 10 runs (56 to 78 atoms): 27 to 100 s each on 16 vCPUs (AMD EPYC, Intel Xeon).", "rev-vdW-DF2 force constants of an adsorbate by finite differences in our DFT code, 9 runs (57 to 78 atoms): 69 to 218 s each on 16 vCPUs (AMD EPYC, Intel Xeon)."]}